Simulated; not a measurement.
{"formula": "Mg4MnSe5", "space_group": "C2/m", "property": "band gap", "method": {"name": "HSE06, without phonons or spin–orbit coupling", "program": "dft", "known_error": "In our tests on eight chalcogenides of divalent manganese, HSE06 missed the measured gap by 0.3 eV on average, and was about 1 eV too narrow in the one oxide."}, "notes": ["Whether the gap is direct is judged in the zone of the magnetic cell, which is twice as large as the crystal's primitive cell and folds its bands.", "The remaining notes are on the crystal's structure and ground state.", "A non-collinear magnetic order, of which none was calculated, may be lower.", "r²SCAN can choose the wrong magnetic order, or give one to a crystal that really has none."], "caution": "The crystal's structure or ground state is in some doubt; see the notes after the results.", "structure": {"cell": {"a": 12.82, "b": 3.867, "c": 9.47, "beta": 119.5}, "sites": [["Mg", "4i", 0.2003, 0, 0.8001], ["Mg", "4i", 0.4003, 0, 0.6006], ["Mn", "2a", 0, 0, 0], ["Se", "2c", 0, 0, 0.5], ["Se", "4i", 0.1996, 0, 0.2994], ["Se", "4i", 0.4004, 0, 0.0995]], "relaxed_in": "r²SCAN", "starting_structure": "a calculated one from the Alexandria database"}, "values": {"band_gap_eV": 2.41, "gap_type": "direct", "least_direct_gap_eV": 2.41}, "ground_state": {"method": "r²SCAN", "program": "dft", "energy_above_hull_meV_per_atom": 22, "band_gap_eV": 1.98, "magnetic_order": "antiferromagnetic"}, "notes_on_the_results": {"notes": ["The remaining notes are on the crystal's structure and ground state.", "Another structure of this formula, one built by analogy with a form of Zn₄MnSe₅, in space group Cm, lies 14 meV per atom below the crystal."]}, "run_times": {"this_property": ["HSE06 single point with band energies (20 atoms, 18 k-points, bands at 5 k-points, spin-polarised): 47 s on 16 vCPUs (AMD EPYC).", "PBEsol+U single point (20 atoms, 8 k-points, spin-polarised): 12 s on 4 vCPUs (AMD EPYC).", "HSE06 single point (20 atoms, 18 k-points, spin-polarised): 28 s on 16 vCPUs (AMD EPYC).", "Together these used 21 vCPU-minutes."]}}